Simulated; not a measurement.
{"formula": "C5H6IN3O2", "space_group": "P2_12_12_1", "property": "orbital make-up of the electronic states", "method": {"name": "r²SCAN+rVV10, with Löwdin's projections of the states", "program": "our DFT code", "known_error": "In our tests on 61 crystals, our DFT code and VASP agreed within 0.05 eV on a centre and 1 point on a share nine times in ten, but another choice of orbitals often changes a share by 10 to 60% of itself, and typically moves a centre by 0.1 eV, or by 0.3 for an early metal's d and 0.7 for a metal's p."}, "notes": ["Our DFT code projects the states on free atoms' orbitals, made orthogonal by Löwdin's method, and our own script averages over energy, so counts and shares are approximate.", "A shell's centre is the mean energy of the middle 80% of its filled states, over all its element's atoms, and its marks are the means around their 10% and 90% points. Its count includes its share of the bonds, so a formally empty shell has one too.", "Energies are from the valence-band top, and states are counted down to −12 eV. A shell may have gaps between its marks, so its centre is a mean and needn't be a level. Weight in a distant band can pull a mark far out, and the centre too.", "The shares of the highest filled and the lowest empty state are means over any states that are degenerate with them. Those within 0.3 eV can differ, since a flatter band nearby can outweigh that state.", "The rest of the states lies in shells that aren't named, such as most elements' outer s, or in no orbital, as between the atoms.", "These states are calculated without spin–orbit coupling, which would split I 5p.", "The remaining notes are on the crystal's structure and ground state.", "With spin–orbit coupling a gap in r²SCAN+rVV10 is usually too narrow, so it needn't be nearer the real one than the gap without."], "caution": "Some of these results are doubtful; see the notes after them.", "values": {"filled_shells": {"C 2p": {"electrons_per_atom": 2.5, "centre_eV": -5.8, "lower_mark_eV": -9.7, "upper_mark_eV": -2.1}, "H 1s": {"electrons_per_atom": 0.5, "centre_eV": -7.12, "lower_mark_eV": -10.2, "upper_mark_eV": -4.5}, "O 2p": {"electrons_per_atom": 4.4, "centre_eV": -4.08, "lower_mark_eV": -8.8, "upper_mark_eV": -1.9}, "N 2p": {"electrons_per_atom": 3.0, "centre_eV": -7.03, "lower_mark_eV": -10.0, "upper_mark_eV": -2.0}, "I 5p": {"electrons_per_atom": 5.7, "centre_eV": -0.27, "lower_mark_eV": -0.6, "upper_mark_eV": 0.0}}, "shares_within_0.3_eV_of_the_valence_band_top_percent": {"I 5p": 92, "C 2p": 3, "N 2p": 2, "O 2p": 1, "H 1s": 1, "the rest": 1}, "shares_within_0.3_eV_of_the_conduction_band_bottom_percent": {"C 2p": 36, "O 2p": 35, "N 2p": 25, "I 5p": 1, "the rest": 3}, "shares_of_the_highest_filled_state_percent": {"I 5p": 93, "C 2p": 3, "N 2p": 2, "O 2p": 1, "the rest": 1}, "shares_of_the_lowest_empty_state_percent": {"O 2p": 39, "C 2p": 31, "N 2p": 26, "I 5p": 1, "the rest": 3}}, "structure": {"cell": {"a": 6.681, "b": 8.924, "c": 13.584}, "sites": [["C", "4a", 0.0691, 0.0529, 0.3724], ["C", "4a", 0.097, 0.7904, 0.8184], ["C", "4a", 0.1129, 0.8473, 0.9126], ["C", "4a", 0.2181, 0.0726, 0.4406], ["C", "4a", 0.2487, 0.1864, 0.2481], ["H", "4a", -0.0081, 0.8281, 0.9641], ["H", "4a", 0.0258, 0.5895, 0.2697], ["H", "4a", 0.0694, 0.4949, 0.1117], ["H", "4a", 0.1303, 0.2001, 0.1108], ["H", "4a", 0.1353, 0.714, 0.6269], ["H", "4a", 0.2015, 0.0279, 0.514], ["O", "4a", 0.0672, 0.1229, 0.7804], ["O", "4a", 0.2227, 0.2082, 0.6522], ["N", "4a", 0.0755, 0.2022, 0.7064], ["N", "4a", 0.0878, 0.1077, 0.281], ["N", "4a", 0.2453, 0.2319, 0.1555], ["I", "4a", 0.2288, 0.5762, 0.4199]], "relaxed_in": "r²SCAN+rVV10", "starting_structure": "a measured one from the Crystallography Open Database"}, "ground_state": {"method": "r²SCAN+rVV10", "program": "our DFT code", "energy_above_hull_meV_per_atom": 359, "magnetic_order": "none"}, "notes_on_the_results": {"notes": ["What a shell has below the lowest energy that is counted, as in the 2s bands of N, O and F, is left out, so its count can be short. That limit may run through a band here, so the marks and centres of H 1s may depend on it.", "The remaining notes are on the crystal's structure and ground state.", "The ground state's band edges weren't searched for again with spin–orbit coupling, so its gap with that may be too wide.", "In our tests on crystals of molecules, so narrow a gap in r²SCAN+rVV10 was typically 25 to 40% narrower than HSE06's, which may itself be too narrow."]}, "run_times": {"this_property": ["Our DFT code, r²SCAN+rVV10 single point with density of states (68 atoms, 36 k-points, 252-point k-mesh for the density of states): 5.8 min on 16 vCPUs (Intel Xeon)."]}}